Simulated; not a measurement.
{"material": "amorphous SiO₂/largely crystalline HfO₂ with an oxide layer of 50% Al and 50% Dy", "family": "dipole layers between amorphous silica and largely crystalline hafnia", "design": {"dopant": "Al", "codopant": "Dy", "share": 50}, "added_cations_1e14_per_cm2": {"Al": 3.63, "Dy": 3.63}, "method": "Learned potentials made this structure. NEP89 quenched the two films, and PET-MAD relaxed them, and then, with every mass set to 25 u, melted the middle of the stack at 5000 K, held it at 3200 K for 4.5 ps, cooled it to 1400 K in 9 ps and then to 100 K, and relaxed it. r²SCAN in our DFT code at 500 eV (PAW, Γ point, dipole correction) then relaxed it for up to 12 steps, towards 0.12 eV/Å. Atoms tagged 0 stayed where the potentials put them, and those tagged 2 moved as one body. The undoped stacks' and crystalline oxides' values were calculated beforehand in our DFT code, with the same PAW files. A threshold shift is the vacuum step of a blank, which is the same stack with a layer of HfO₂, less this stack's. The learned potential is poor for open 4f shells, so it melted Y in place of Dy, and only the DFT relaxation tells the two apart. There Dy is trivalent, with its 4f electrons held in the core, so their levels are left out of the gap.", "check_against_measurements": "This method missed its check: for six elements, differences between mean shifts were 0.32 V off, where 0.25 was allowed and predicting no change gives 0.44. That supports a large change's direction, and not its size. The other quantities are unchecked. Measured with Al alone, in other stacks: +40 mV for each 10¹⁴/cm² (Suarez-Segovia et al., IEEE Electron Device Letters), and +0.12 V for 0.56 nm of its oxide (Zheng et al., IEEE Transactions on Electron Devices, 2022). Measured with Dy alone, in other stacks: about −0.25 V from a 1 nm cap, of which an unknown share reached the interface (Van Elshocht et al., Journal of Vacuum Science and Technology B 27, 209, 2009).", "limits": "There is no silicon channel, gate metal or fixed charge, and the layer was put at the interface by hand. The potentials have no explicit long-range electrostatics. PET-MAD's energies favour large dipoles more than r²SCAN's do, so it probably exaggerates differences between layers. The slab's free faces can set its gap. The melt's height is fixed by an assumed volume for each oxide, which the added thickness mostly repeats.", "note": "This is one small glass. Its step scatters from glass to glass by 0.6 to 1.2 V, depending on the layer, so only the mean of many is a prediction. A state's shares are as our DFT code divides it among the atoms, and another division would give other shares.", "caution": "Some of these results are doubtful; see the notes after them.", "zero_of_the_shifts": "The blank only adds HfO₂ to HfO₂, which should shift nothing, yet its vacuum step lies 0.26 ± 0.05 V from that of the stack with no layer, for an unknown cause. So the zero of these shifts is unsure by about that much, and those from the blank were mostly more negative than the measured ones. This layer's mean shift is negative from the blank and positive from the stack with no layer, so the calculation doesn't show which way it moves a threshold.", "threshold_shift_of_all_cells_V": {"mean": -0.203, "standard_error": 0.077, "cells": 127, "mean_from_the_stack_with_no_layer": 0.067}, "r2SCAN": {"vacuum_step_hafnia_less_silica_eV": -2.022, "slab_gap_eV": 3.6, "highest_filled_state_shares": {"O": 0.94, "Si": 0.04, "Hf": 0.01, "Dy": 0.02, "Al": 0.0}, "lowest_empty_state_shares": {"O": 0.39, "Si": 0.0, "Hf": 0.6, "Dy": 0.0, "Al": 0.0}, "threshold_shift_V": 1.054, "largest_force_left_eV_per_angstrom": 0.11, "dopants": {"Al": {"effective_coordination_number": 4.16, "oxygen_bond_angstrom": 1.794, "share_of_its_oxygens_on_Si": 0.29, "share_of_its_oxygens_on_Hf": 0.71}, "Dy": {"effective_coordination_number": 5.03, "oxygen_bond_angstrom": 2.217, "share_of_its_oxygens_on_Si": 0.3, "share_of_its_oxygens_on_Hf": 0.7}}, "Si_O_Si_bridges": 42, "oxygens_on_one_Si": 12, "O_O_bonds": 0}, "structure_from_the_learned_potentials": {"cell_angstrom": [10.5, 10.5, 29.0], "elements": "O O O Si O O Si O O Si Si Si O O Si Si O Si O Si O Si Si Si O O Si O Si O O O Si Si O O Si O O Si O O Si O O O O O O O O O O Si O Si Si O O Si O O O O O O O O Si O O O O Hf Hf O O O O O O O O Hf Hf O O Hf O O O Hf O O O O Hf Hf O O O O Hf O Hf O O O Hf O Hf Hf O O O O O Hf Hf Hf O O O Hf Hf O O Hf O Hf O O O Hf O Hf O O O O Hf O Hf O Dy Al O O O Dy Al Al O O Al O O Dy O O O O Dy O", "tags": "01101111001111000100001000001101110101111011110100001100111001111000101021211221222121121211111111222211122221221211122112212211122222112112221111111111111111111111", "positions_angstrom": [[9.99, 1.163, 5.463], [6.998, 0.965, 11.234], [5.562, 9.445, 10.844], [6.334, 0.602, 7.252], [10.235, 8.045, 9.385], [2.305, 9.476, 16.498], [10.297, 6.495, 15.891], [0.552, 9.148, 11.48], [8.33, 4.993, 7.955], [7.31, 4.896, 9.219], [0.076, 1.708, 9.351], [4.414, 8.585, 10.04], [8.463, 9.48, 10.57], [0.682, 2.736, 10.424], [10.016, 8.405, 7.843], [2.273, 7.023, 7.073], [2.165, 5.665, 6.175], [7.508, 6.588, 11.768], [5.89, 4.426, 8.539], [10.462, 2.546, 6.252], [2.137, 4.033, 8.244], [7.879, 7.685, 6.029], [4.143, 4.138, 11.848], [8.198, 4.75, 6.338], [9.816, 9.944, 7.342], [5.176, 10.099, 6.7], [4.969, 8.501, 6.922], [7.59, 0.715, 6.234], [5.952, 10.447, 12.064], [7.142, 6.198, 10.219], [8.616, 7.689, 7.467], [8.012, 3.787, 10.118], [0.55, 4.034, 11.385], [9.706, 8.481, 10.84], [2.608, 6.528, 8.598], [7.651, 5.386, 12.878], [9.007, 10.452, 6.017], [3.417, 2.907, 12.63], [3.37, 4.588, 10.475], [7.854, 0.324, 9.957], [2.124, 0.626, 11.986], [3.49, 7.952, 6.478], [4.639, 7.012, 12.546], [8.977, 7.341, 11.747], [9.048, 1.356, 9.757], [4.647, 0.719, 12.507], [8.546, 9.016, 5.266], [1.484, 4.286, 12.678], [6.987, 0.029, 8.618], [0.841, 7.789, 7.122], [8.214, 6.169, 5.496], [1.482, 3.083, 5.891], [4.118, 7.33, 11.02], [3.237, 1.353, 12.931], [6.249, 7.796, 6.184], [5.566, 3.624, 7.14], [2.266, 5.143, 9.439], [6.254, 7.366, 12.446], [0.993, 0.383, 9.542], [2.477, 4.132, 6.659], [10.492, 2.224, 7.834], [5.616, 3.638, 11.559], [4.755, 9.886, 15.979], [3.004, 9.423, 10.079], [4.275, 5.456, 12.818], [5.664, 2.043, 7.453], [4.088, 3.887, 6.512], [4.992, 8.235, 8.511], [1.706, 10.119, 10.789], [6.736, 4.058, 6.092], [0.864, 5.249, 10.308], [9.41, 3.754, 5.908], [3.599, 0.433, 21.72], [8.321, 0.426, 19.41], [2.186, 5.69, 22.205], [0.232, 7.971, 16.452], [2.374, 9.06, 20.01], [8.807, 2.191, 23.685], [8.809, 9.187, 23.686], [2.512, 5.743, 20.136], [1.071, 0.44, 21.92], [6.322, 3.941, 21.92], [0.749, 9.191, 23.732], [8.832, 8.887, 16.434], [10.103, 0.439, 23.312], [9.01, 0.137, 15.681], [2.483, 7.25, 17.954], [2.187, 9.19, 22.206], [7.492, 3.718, 17.799], [8.808, 5.691, 23.688], [1.566, 0.399, 18.555], [8.64, 3.758, 19.502], [7.614, 2.17, 20.159], [4.87, 2.156, 19.534], [7.871, 5.64, 19.924], [6.449, 5.636, 15.782], [3.866, 7.495, 19.483], [5.653, 2.235, 17.639], [8.85, 7.434, 21.728], [3.557, 9.187, 23.678], [8.851, 0.435, 21.729], [0.748, 2.191, 23.733], [1.177, 8.97, 18.192], [5.11, 7.516, 17.551], [1.122, 5.639, 18.623], [6.323, 0.442, 21.92], [3.597, 3.937, 21.722], [1.069, 3.94, 21.917], [4.85, 7.44, 23.307], [0.064, 4.082, 19.334], [7.439, 9.191, 22.213], [2.185, 2.191, 22.205], [7.648, 9.12, 20.125], [5.996, 2.19, 23.734], [5.022, 5.819, 19.53], [2.392, 2.342, 20.047], [6.75, 0.36, 18.182], [4.85, 0.439, 23.306], [10.103, 3.939, 23.311], [0.248, 4.006, 14.225], [2.424, 4.208, 18.049], [1.072, 7.439, 21.919], [6.324, 7.441, 21.922], [3.823, 4.032, 19.529], [4.85, 3.939, 23.306], [5.997, 5.689, 23.734], [4.981, 4.089, 17.726], [6.353, 5.728, 17.72], [6.9, 9.083, 16.189], [7.437, 2.191, 22.212], [3.555, 2.188, 23.676], [3.557, 5.691, 23.677], [0.75, 5.689, 23.732], [10.102, 7.439, 23.311], [6.469, 1.598, 15.803], [8.73, 7.51, 19.577], [3.599, 7.435, 21.721], [4.67, 9.444, 19.039], [7.847, 7.261, 17.829], [8.848, 3.938, 21.729], [7.438, 5.69, 22.214], [5.997, 9.192, 23.733], [3.396, 0.58, 19.538], [6.664, 10.098, 13.467], [7.573, 3.172, 11.992], [3.267, 0.372, 16.01], [4.024, 7.843, 13.78], [0.404, 2.732, 15.794], [0.787, 5.831, 14.822], [3.613, 7.813, 15.842], [7.769, 5.54, 14.656], [5.741, 9.298, 17.581], [9.53, 9.472, 18.323], [9.737, 3.713, 12.342], [6.337, 10.427, 15.142], [8.857, 6.914, 15.21], [10.226, 5.498, 17.144], [1.096, 2.449, 18.007], [9.419, 1.868, 18.355], [0.178, 7.36, 19.283], [8.743, 4.044, 14.827], [3.732, 1.398, 17.394], [8.702, 2.244, 16.205], [2.938, 1.099, 14.494]]}, "structure_after_r2SCAN": {"cell_angstrom": [10.5, 10.5, 29.0], "elements": "O O O Si O O Si O O Si Si Si O O Si Si O Si O Si O Si Si Si O O Si O Si O O O Si Si O O Si O O Si O O Si O O O O O O O O O O Si O Si Si O O Si O O O O O O O O Si O O O O Hf Hf O O O O O O O O Hf Hf O O Hf O O O Hf O O O O Hf Hf O O O O Hf O Hf O O O Hf O Hf Hf O O O O O Hf Hf Hf O O O Hf Hf O O Hf O Hf O O O Hf O Hf O O O O Hf O Hf O Dy Al O O O Dy Al Al O O Al O O Dy O O O O Dy O", "tags": "01101111001111000100001000001101110101111011110100001100111001111000101021211221222121121211111111222211122221221211122112212211122222112112221111111111111111111111", "positions_angstrom": [[9.99, 1.163, 5.463], [6.891, 0.977, 11.162], [5.334, 9.513, 10.812], [6.334, 0.602, 7.252], [10.233, 8.076, 9.391], [2.168, 9.484, 16.134], [10.32, 6.618, 15.246], [0.518, 9.19, 11.49], [8.33, 4.993, 7.955], [7.31, 4.896, 9.219], [0.058, 1.682, 9.331], [4.325, 8.533, 9.969], [8.43, 9.5, 10.575], [0.718, 2.674, 10.398], [10.016, 8.405, 7.843], [2.273, 7.023, 7.073], [2.165, 5.665, 6.175], [7.504, 6.6, 11.647], [5.89, 4.426, 8.539], [10.462, 2.546, 6.252], [2.137, 4.033, 8.244], [7.879, 7.685, 6.029], [4.353, 4.107, 11.637], [8.198, 4.75, 6.338], [9.816, 9.944, 7.342], [5.176, 10.099, 6.7], [4.969, 8.501, 6.922], [7.59, 0.715, 6.234], [5.95, 10.384, 12.012], [7.143, 6.261, 10.102], [8.616, 7.689, 7.467], [8.136, 3.845, 10.082], [0.696, 3.937, 11.388], [9.684, 8.508, 10.836], [2.608, 6.528, 8.598], [7.61, 5.343, 12.665], [9.007, 10.452, 6.017], [3.725, 2.75, 12.236], [3.546, 4.557, 10.314], [7.833, 0.341, 9.949], [2.351, 0.525, 11.783], [3.49, 7.952, 6.478], [4.654, 6.936, 12.385], [8.964, 7.351, 11.708], [9.031, 1.384, 9.809], [4.764, 0.553, 12.902], [8.546, 9.016, 5.266], [1.603, 3.797, 12.73], [6.987, 0.029, 8.618], [0.841, 7.789, 7.122], [8.214, 6.169, 5.496], [1.482, 3.083, 5.891], [4.133, 7.216, 10.869], [3.315, 1.332, 12.793], [6.249, 7.796, 6.184], [5.566, 3.624, 7.14], [2.352, 5.134, 9.42], [6.244, 7.363, 12.33], [0.94, 0.335, 9.486], [2.477, 4.132, 6.659], [10.492, 2.224, 7.834], [5.846, 3.746, 11.328], [4.59, 9.876, 15.652], [2.861, 9.237, 9.915], [4.344, 5.37, 12.686], [5.664, 2.043, 7.453], [4.088, 3.887, 6.512], [4.992, 8.235, 8.511], [1.688, 10.046, 10.689], [6.736, 4.058, 6.092], [1.063, 5.213, 10.434], [9.41, 3.754, 5.908], [3.419, 0.4, 21.258], [8.161, 0.39, 19.0], [2.007, 5.657, 21.743], [0.15, 8.015, 15.989], [2.191, 9.0, 19.57], [8.628, 2.158, 23.222], [8.63, 9.154, 23.224], [2.312, 5.713, 19.662], [0.892, 0.407, 21.457], [6.143, 3.908, 21.458], [0.57, 9.158, 23.269], [8.693, 8.845, 15.956], [9.923, 0.406, 22.85], [8.968, 0.096, 15.284], [2.358, 7.23, 17.506], [2.008, 9.157, 21.743], [7.325, 3.672, 17.397], [8.628, 5.658, 23.225], [1.374, 0.367, 18.177], [8.466, 3.72, 19.076], [7.422, 2.134, 19.719], [4.708, 2.162, 19.142], [7.661, 5.61, 19.461], [6.336, 5.618, 15.455], [3.705, 7.469, 19.072], [5.532, 2.248, 17.253], [8.671, 7.401, 21.265], [3.378, 9.155, 23.216], [8.671, 0.402, 21.266], [0.569, 2.158, 23.27], [1.007, 8.959, 17.764], [5.011, 7.515, 17.224], [1.011, 5.621, 18.057], [6.144, 0.409, 21.457], [3.418, 3.904, 21.26], [0.89, 3.907, 21.455], [4.671, 7.407, 22.844], [-0.152, 4.156, 18.773], [7.259, 9.158, 21.75], [2.006, 2.158, 21.742], [7.456, 9.071, 19.659], [5.817, 2.157, 23.271], [4.841, 5.784, 19.151], [2.212, 2.324, 19.622], [6.567, 0.381, 17.821], [4.671, 0.406, 22.843], [9.923, 3.906, 22.849], [0.238, 4.061, 14.134], [2.294, 4.149, 17.592], [0.893, 7.406, 21.456], [6.144, 7.408, 21.459], [3.658, 4.011, 19.094], [4.671, 3.907, 22.844], [5.818, 5.656, 23.272], [4.827, 4.085, 17.321], [6.221, 5.703, 17.382], [6.764, 9.129, 15.899], [7.258, 2.158, 21.749], [3.376, 2.155, 23.213], [3.378, 5.658, 23.214], [0.571, 5.656, 23.269], [9.923, 7.406, 22.849], [6.312, 1.567, 15.435], [8.584, 7.487, 19.109], [3.42, 7.403, 21.258], [4.5, 9.439, 18.669], [7.782, 7.142, 17.364], [8.668, 3.905, 21.266], [7.258, 5.658, 21.751], [5.818, 9.159, 23.271], [3.24, 0.573, 19.097], [6.846, 9.913, 13.256], [7.724, 3.156, 11.924], [3.111, 0.383, 15.696], [3.947, 7.824, 13.51], [0.259, 2.637, 15.557], [0.751, 6.057, 14.085], [3.491, 7.824, 15.528], [7.697, 5.483, 14.408], [5.6, 9.319, 17.246], [9.35, 9.409, 17.901], [9.811, 3.913, 12.251], [6.12, 10.404, 14.772], [8.773, 6.92, 14.779], [10.436, 5.408, 16.324], [0.924, 2.414, 17.652], [9.259, 1.843, 18.0], [0.009, 7.273, 18.768], [8.624, 3.954, 14.552], [3.586, 1.373, 17.074], [8.574, 2.144, 15.842], [2.757, 1.281, 14.292]]}, "notes_on_the_results": {"known_limit": "Where our DFT code holds a lanthanide's 4f shell in the core, it uses pslibrary's PAW files with an added f projector. That projector was set by agreement with VASP, so a repeat in VASP isn't wholly independent. "}, "run_times": ["melt and quench of 2 cells with the learned potential PET-MAD, 64 runs (164 atoms): 2,225 to 6,183 s each on 4 vCPUs (AMD EPYC, Intel Xeon).", "r²SCAN relaxation in our DFT code, 128 runs (164 atoms): 113 to 864 s each on 16 vCPUs (AMD EPYC, Intel Xeon).", "HSE06 single point in our DFT code, 4 runs (164 atoms): 510 to 821 s each on 16 vCPUs (AMD EPYC, Intel Xeon)."]}